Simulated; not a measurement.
{"series": "Defects between the atoms in Al2O3, at a charge of +2, as scatterers of heat", "what_changes": "the guest", "about": "These values are gathered from the members' own records, and the series may have further members that aren't given here. A pair of members is compared in the methods that have both. The methods disagree on it if two put it in opposite orders, each by more than any stated margin, and it's otherwise too close to tell if one is within that margin. Signs are counted likewise. A percentage is null where the mean size is within the margin. Agreement between methods doesn't show that they're right.", "quantities": [{"quantity": "the thermal resistivity that 1e20 defects per cm³ add at 300 K, in m K/kW", "methods_and_checks": ["Each value is from VASP's force constants in that method, our T-matrix for one defect, and phono3py's Boltzmann equation, with our own sum over the three lowest branches. HSE06 and PBEsol take part of their force constants from r²SCAN, so the three aren't independent. Scattering by free carriers is left out, and for dopants that give them the measured added resistivity is typically four times r²SCAN's. For other impurities r²SCAN's is typically off by a factor of 1.6, either way. Both missed our pass mark of 1.5. Defects nearly always lower the conductivity, so the tally of signs says little here."], "members": [{"member": "Mg", "r²SCAN": 5.67, "HSE06": 5.83, "PBEsol": 6.03}, {"member": "Si", "r²SCAN": 14.9, "HSE06": 15.3, "PBEsol": 15.9}, {"member": "Fe", "r²SCAN": 6.85, "HSE06": 6.91, "PBEsol": 7.33}, {"member": "Ni", "r²SCAN": 7.47, "HSE06": 7.54, "PBEsol": 7.93}, {"member": "Cu", "r²SCAN": 17.9, "HSE06": 11.3, "PBEsol": 12.4}, {"member": "Zn", "r²SCAN": 8.92, "HSE06": 9.11, "PBEsol": 9.43}], "agreement": {"all methods": {"on_each_member's_sign": {"agree": 6, "disagree": 0}, "on_each_pair's_order": {"agree": 14, "disagree": 1}}, "HSE06 against r²SCAN": {"on_each_member's_sign": {"agree": 6, "disagree": 0}, "on_each_pair's_order": {"agree": 14, "disagree": 1}, "mean_difference": -0.953, "mean_absolute_difference_as_percent_of_the_mean_size": 12.1, "mean_absolute_difference_in_changes_between_members_as_percent_of_their_mean_size": 40.9}, "PBEsol against r²SCAN": {"on_each_member's_sign": {"agree": 6, "disagree": 0}, "on_each_pair's_order": {"agree": 14, "disagree": 1}, "mean_difference": -0.448, "mean_absolute_difference_as_percent_of_the_mean_size": 13.5, "mean_absolute_difference_in_changes_between_members_as_percent_of_their_mean_size": 38.0}}}, {"quantity": "the fall in the conductivity, as a mean over directions, at 300 K with 1e20 defects per cm³, in per cent", "methods_and_checks": ["Each value is from VASP's force constants in that method, our T-matrix for one defect, and phono3py's Boltzmann equation, with our own sum over the three lowest branches. HSE06 and PBEsol take part of their force constants from r²SCAN, so the three aren't independent. Scattering by free carriers is left out, and for dopants that give them the measured added resistivity is typically four times r²SCAN's. For other impurities r²SCAN's is typically off by a factor of 1.6, either way. Both missed our pass mark of 1.5. Defects nearly always lower the conductivity, so the tally of signs says little here."], "members": [{"member": "Mg", "r²SCAN": 18.0, "HSE06": 17.6, "PBEsol": 17.8}, {"member": "Si", "r²SCAN": 36.7, "HSE06": 35.9, "PBEsol": 36.3}, {"member": "Fe", "r²SCAN": 21.0, "HSE06": 20.2, "PBEsol": 20.8}, {"member": "Ni", "r²SCAN": 22.5, "HSE06": 21.7, "PBEsol": 22.2}, {"member": "Cu", "r²SCAN": 41.0, "HSE06": 29.3, "PBEsol": 30.8}, {"member": "Zn", "r²SCAN": 25.7, "HSE06": 25.1, "PBEsol": 25.3}], "agreement": {"margin": 1.0, "all methods": {"on_each_member's_sign": {"agree": 6, "disagree": 0}, "on_each_pair's_order": {"agree": 14, "disagree": 1}}, "HSE06 against r²SCAN": {"on_each_member's_sign": {"agree": 6, "disagree": 0}, "on_each_pair's_order": {"agree": 14, "disagree": 1}, "mean_difference": -2.52, "mean_absolute_difference_as_percent_of_the_mean_size": 9.2, "mean_absolute_difference_in_changes_between_members_as_percent_of_their_mean_size": 34.5}, "PBEsol against r²SCAN": {"on_each_member's_sign": {"agree": 6, "disagree": 0}, "on_each_pair's_order": {"agree": 14, "disagree": 1}, "mean_difference": -1.95, "mean_absolute_difference_as_percent_of_the_mean_size": 7.1, "mean_absolute_difference_in_changes_between_members_as_percent_of_their_mean_size": 30.7}}}]}